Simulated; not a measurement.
{"formula": "Cu2HgSiTe4", "space_group": "I-42m", "property": "surface energy and band edges", "of": {"face": "(1 0 1)", "terminations": ["half a plane of Hg, with Te at 0.73 Å beneath it as cut", "half a plane of Hg, with Te at 0.73 Å beneath it as cut"]}, "method": {"name": "r²SCAN+rVV10 on a slab, with HSE06 for the band edges that are marked so", "program": "dft", "known_error": "In our tests on ten faces, ionisation energies were on average 0.4 eV off in HSE06 and 0.8 in r²SCAN, and up to 1.1 and 1.7 too low (MgO), and seven faces' affinities 0.3 and 0.4 eV off on average, and up to 0.9 and 1.2; the surface energy is untested."}, "notes": ["The cut leaves half of one plane on each side, and a face that ends in a whole plane can have very different values.", "The cut breaks 4.9 Cu–Te (2.56 Å) and 4.9 Hg–Te (2.83 Å) bonds per nm², for the two new faces together.", "The slab's two sides end in the same planes, but their atoms may lie differently, so its energy and stress are their means, and any pair of numbers has one for each.", "The slab is bare and stoichiometric. A learned potential (PET-OMat) chose its cut and starting positions, from which r²SCAN+rVV10 relaxed it, with its middle held. A reconstruction may have been missed.", "The remaining notes are on the crystal's structure and ground state.", "The ground state's two gaps alone don't show whether spin–orbit coupling has inverted the bands.", "r²SCAN+rVV10 puts Cu's and Ag's filled d levels too high, so such a compound's gap is typically 0.6 to 1.1 eV too narrow, and can close.", "With spin–orbit coupling a gap in r²SCAN+rVV10 is usually too narrow, unless the bands are inverted, so it needn't be nearer the real one than the gap without."], "caution": "Some of these results are doubtful; see the notes after them.", "structure": {"cell": {"a": 6.117, "c": 11.78}, "sites": [["Cu", "4d", 0, 0.5, 0.25], ["Hg", "2a", 0, 0, 0], ["Si", "2b", 0, 0, 0.5], ["Te", "8i", 0.2295, 0.2295, 0.3646]], "relaxed_in": "r²SCAN+rVV10", "starting_structure": "a calculated one from the Materials Project", "slab": {"atoms": 64, "thickness_A": 21.7, "surface_cell": {"a": 7.31, "b": 11.32, "gamma": 101.1}}}, "values": {"mean_surface_energy_J_per_m2": 0.49, "ionisation_energy_eV": [4.51, 4.53], "electron_affinity_eV": [4.21, 4.23], "ionisation_energy_hse06_eV": [4.86, 4.88], "electron_affinity_hse06_eV": [4.01, 4.03], "mean_tensile_surface_stress_averaged_over_directions_N_per_m": 0.0, "outer_atoms_move_out_from_slab_middle_A": [{"Hg": -1.13}, {"Hg": -1.08}]}, "ground_state": {"method": "r²SCAN+rVV10", "program": "dft", "energy_above_hull_meV_per_atom": 0, "magnetic_order": "none"}, "notes_on_the_results": {"notes": ["Relaxing moves Hg atoms by up to 1.3 Å, so the values are of a face that has rearranged, and may no longer end as it was cut.", "The values leave out spin–orbit coupling, which takes the crystal's gap from 0.30 to 0.14 eV, and can move both band edges. If it inverts the bands, the real face may have states that cross the gap.", "Another cut of this face gives 0.51 J/m².", "Another cut of this face, which the learned potential puts about as low or lower, wasn't calculated to the end or failed a check."]}, "run_times": {"this_property": ["The learned potential PET-OMat, first guess at the structure, which DFT may not use (8 atoms): 10 s on 4 vCPUs (Intel Xeon).", "The learned potential PET-OMat, screening and relaxations of candidate slabs, 3 runs (at most 128 atoms): from 42 s (1 face) to 3.0 min (12 faces) on 16 vCPUs (Intel Xeon), summing to 4.6 min.", "r²SCAN+rVV10 relaxation in a fixed cell, 11 runs (cell with vacuum): from 1.9 min (24 atoms, 16 k-points, 5 steps) to 24 min (64 atoms, 8 k-points, 5 steps) on 16 vCPUs, summing to 93 min.", "r²SCAN+rVV10 single point, 22 runs: from 25 s (16 atoms, 84 k-points) to 8.9 min (64 atoms, 12 k-points, cell with vacuum) on 16 vCPUs, summing to 67 min.", "r²SCAN+rVV10 single point, 6 runs: from 14 s (8 atoms, 128 k-points) to 2.4 min (24 atoms, 9 k-points, cell with vacuum) on 4 vCPUs (AMD EPYC), summing to 5.5 min.", "r²SCAN+rVV10 single point (64 atoms, 40 k-points, cell with vacuum): 13 min on 32 vCPUs (AMD EPYC).", "r²SCAN+rVV10 single point with band energies, 4 runs (cell with vacuum): from 2.3 min (32 atoms, 25 k-points, bands at 16 k-points) to 30 min (64 atoms, 12 k-points, bands at 17 k-points) on 16 vCPUs, summing to 52 min.", "r²SCAN+rVV10 single point with band energies, 2 runs (8 atoms, bands at 1 k-point): 10 s (75 k-points) and 12 s (5×5×5 k-mesh) on 4 vCPUs (AMD EPYC).", "HSE06 single point with band energies, 2 runs (8 atoms, 75 k-points): 67 s (bands at 3 k-points) and 76 s (bands at 1 k-point) on 16 vCPUs.", "HSE06 single point, 4 runs: from 36 s (8 atoms, 75 k-points) to 17 min (24 atoms, 9 k-points, cell with vacuum) on 16 vCPUs (AMD EPYC), summing to 31 min.", "HSE06 single point, 2 runs (48 atoms, 6 k-points, cell with vacuum): 38 min to 3.4 h each on 32 vCPUs (AMD EPYC).", "Together these used 203 vCPU-hours.", "These runs were for 6 cuts of its faces together."]}}